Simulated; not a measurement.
{"formula": "SrLa5Sn3", "space_group": "P6_3/mcm", "property": "orbital make-up of the electronic states", "method": {"name": "r²SCAN, with Löwdin's projections of the states", "program": "our DFT code", "known_error": "In our tests on 61 crystals, our DFT code and VASP agreed within 0.05 eV on a centre and 1 point on a share nine times in ten, but another choice of orbitals often changes a share by 10 to 60% of itself, and typically moves a centre by 0.1 eV, or by 0.3 for an early metal's d and 0.7 for a metal's p."}, "notes": ["Our DFT code projects the states on free atoms' orbitals, made orthogonal by Löwdin's method, and our own script averages over energy, so counts and shares are approximate.", "A shell's centre is the mean energy of the middle 80% of its filled states, over all its element's atoms, and its marks are the means around their 10% and 90% points. Its count includes its share of the bonds, so a formally empty shell has one too.", "Energies are from the Fermi level, and states are counted down to −12 eV, or −17 for La 5d, Sn 5s and Sn 5p. A shell may have gaps between its marks, so its centre is a mean and needn't be a level. Weight in a distant band can pull a mark far out, and the centre too.", "Densities of states are of both spins, and are converged to about 5%, except beside narrow peaks and in dips. Those at the Fermi level are averaged over about 0.1 eV, so beside a steep edge they take in its tail.", "The rest of the states lies in shells that aren't named, such as most elements' outer s, or in no orbital, as between the atoms. Most metals' empty p shells aren't projected on, so their neighbours' counts and shares take in part of that weight.", "The empty d shell of Sr is projected on for the shares, and not for the counts.", "The d shells of Sr and La are wide enough to take in part of the neighbours' states, so their weight in the filled states and at the Fermi level can be too high.", "The f shell of La is empty in the free atom, so its count is mixed in from other states, and its weight in the filled states and at the Fermi level depends much on the projection.", "These states are calculated without spin–orbit coupling, which would split Sn 5p.", "The remaining notes are on the crystal's structure and ground state.", "r²SCAN can give a metal moments that are too large, or that the real one lacks, and can choose the wrong order."], "values": {"filled_shells": {"La 5d": {"electrons_per_atom": 2.3, "centre_eV": -1.55, "lower_mark_eV": -4.7, "upper_mark_eV": -0.3}, "La 4f": {"electrons_per_atom": 0.1, "centre_eV": -1.13, "lower_mark_eV": -3.0, "upper_mark_eV": -0.2}, "Sn 5s": {"electrons_per_atom": 1.4, "centre_eV": -7.16, "lower_mark_eV": -7.5, "upper_mark_eV": -6.6}, "Sn 5p": {"electrons_per_atom": 3.1, "centre_eV": -1.89, "lower_mark_eV": -2.8, "upper_mark_eV": -1.1}}, "states_at_the_fermi_level_per_eV_per_atom": 0.53, "mean_states_per_eV_per_atom_in_ranges_from_the_fermi_level": {"−1.5 to 0 eV": 0.65, "−0.3 to 0 eV": 0.55, "0 to 0.3 eV": 0.68, "0 to 1.5 eV": 1.32}, "shares_at_the_fermi_level_percent": {"La 5d": 66, "Sn 5p": 9, "Sr 4d": 9, "La 4f": 8, "Sn 5s": 1, "the rest": 7}, "states_at_the_fermi_level_per_eV_per_atom_of_its_element": {"Sr 4d": 0.42, "La 5d": 0.64, "La 4f": 0.076, "Sn 5s": 0.014, "Sn 5p": 0.15}}, "structure": {"cell": {"a": 9.868, "c": 7.027}, "sites": [["Sr", "2b", 0, 0, 0], ["La", "4d", "1/3", "2/3", 0], ["La", "6g", 0.3391, 0, 0.25], ["Sn", "6g", 0.6695, 0, 0.25]], "relaxed_in": "r²SCAN", "starting_structure": "a calculated one from the Alexandria database"}, "ground_state": {"method": "r²SCAN", "program": "our DFT code", "energy_above_hull_meV_per_atom": 25, "magnetic_order": "ferromagnetic"}, "notes_on_the_results": {"notes": ["Within 1.5 eV of the Fermi level the density of states, per eV and atom and averaged over about 0.1 eV, is highest (2.80) at the upper end of that range. Within 1.5 eV of the Fermi level it is lowest (0.44) at −0.85 eV."]}, "run_times": {"this_property": ["Our DFT code, r²SCAN single point with density of states, 2 runs (18 atoms, 80 k-points, 640-point k-mesh for the density of states, spin-polarised): 2.1 to 2.3 min each on 16 vCPUs (AMD EPYC).", "Of these, the runs added for the analysis of the shells (methods run: r²SCAN) used 33 vCPU-minutes.", "Of these, the runs added for the analysis of the Fermi level (methods run: r²SCAN) used 37 vCPU-minutes.", "A calculation may also rest on runs that weren't added for it."]}}